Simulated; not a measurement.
{"formula": "Rb2CeThS4", "space_group": "P2/m", "property": "orbital make-up of the electronic states", "method": {"name": "r²SCAN+rVV10, with Löwdin's projections of the states", "program": "our DFT code", "known_error": "In our tests on 61 crystals, our DFT code and VASP agreed within 0.05 eV on a centre and 1 point on a share nine times in ten, but another choice of orbitals often changes a share by 10 to 60% of itself, and typically moves a centre by 0.1 eV, or by 0.3 for an early metal's d and 0.7 for a metal's p."}, "notes": ["Our DFT code projects the states on free atoms' orbitals, made orthogonal by Löwdin's method, and our own script averages over energy, so counts and shares are approximate.", "A shell's centre is the mean energy of the middle 80% of its filled states, over all its element's atoms, and its marks are the means around their 10% and 90% points. Its count includes its share of the bonds, so a formally empty shell has one too.", "Energies are from the Fermi level, and states are counted down to −12 eV, or −17 for Rb 4p, Ce 5d, Th 6d and S 3p. A shell may have gaps between its marks, so its centre is a mean and needn't be a level. Weight in a distant band can pull a mark far out, and the centre too.", "Densities of states are of both spins, and are converged to about 5%, except beside narrow peaks and in dips. Those at the Fermi level are averaged over about 0.1 eV, so beside a steep edge they take in its tail.", "The empty d shell of Rb isn't projected on, though those of Ca, Sr and Ba are. So the other atoms' figures take in part of that weight, and can read up to about a fifth higher than they would beside one of those three.", "The rest of the states lies in shells that aren't named, such as most elements' outer s, or in no orbital, as between the atoms. Most metals' empty p shells aren't projected on, so their neighbours' counts and shares take in part of that weight.", "The d shells of Ce and Th are wide enough to take in part of the neighbours' states, so their weight in the filled states and at the Fermi level can be too high.", "The f shell of Th is empty in the free atom, so its count is mixed in from other states, and its weight in the filled states and at the Fermi level depends much on the projection.", "The remaining notes are on the crystal's structure and ground state.", "r²SCAN leaves the 4f electron of trivalent Ce at the Fermi level, which can make an insulator a metal. A partly filled 4f shell has several states in r²SCAN, and a calculation can end in one that is up to 0.1 eV per atom above the lowest.", "r²SCAN+rVV10 can give a metal moments that are too large, or that the real one lacks, and can choose the wrong order."], "caution": "The crystal's structure or ground state is in some doubt; see the notes after the results.", "structure": {"cell": {"a": 7.247, "b": 4.178, "c": 8.015, "beta": 107.48}, "sites": [["Rb", "1a", 0, 0, 0], ["Rb", "1e", 0.5, 0.5, 0], ["Ce", "1f", 0, 0.5, 0.5], ["Th", "1g", 0.5, 0, 0.5], ["S", "2m", 0.2423, 0, 0.7027], ["S", "2n", 0.2721, 0.5, 0.2974]], "relaxed_in": "r²SCAN+rVV10", "starting_structure": "a calculated one from the Alexandria database"}, "values": {"filled_shells": {"Rb 4p": {"electrons_per_atom": 6.0, "centre_eV": -12.75, "lower_mark_eV": -13.3, "upper_mark_eV": -12.5}, "Ce 5d": {"electrons_per_atom": 1.8, "centre_eV": null, "lower_mark_eV": null, "upper_mark_eV": -0.8}, "Ce 4f": {"electrons_per_atom": 1.3, "centre_eV": -0.86, "lower_mark_eV": -2.9, "upper_mark_eV": -0.3}, "Th 6d": {"electrons_per_atom": 2.4, "centre_eV": null, "lower_mark_eV": null, "upper_mark_eV": -0.8}, "Th 5f": {"electrons_per_atom": 0.5, "centre_eV": -3.71, "lower_mark_eV": -4.6, "upper_mark_eV": -1.4}, "S 3p": {"electrons_per_atom": 4.8, "centre_eV": -4.24, "lower_mark_eV": -5.2, "upper_mark_eV": -3.5}}, "states_at_the_fermi_level_per_eV_per_atom": 0.62, "mean_states_per_eV_per_atom_in_ranges_from_the_fermi_level": {"−1.5 to 0 eV": 0.17, "−0.3 to 0 eV": 0.36, "0 to 0.3 eV": 1.0, "0 to 1.5 eV": 1.87}, "shares_at_the_fermi_level_percent": {"Th 6d": 29, "Ce 4f": 28, "Ce 5d": 20, "Th 5f": 7, "S 3p": 6, "the rest": 11}, "states_at_the_fermi_level_per_eV_per_atom_of_its_element": {"Ce 5d": 0.98, "Ce 4f": 1.39, "Th 6d": 1.42, "Th 5f": 0.36, "S 3p": 0.08}}, "ground_state": {"method": "r²SCAN+rVV10", "program": "our DFT code", "energy_above_hull_meV_per_atom": 36, "magnetic_order": "antiferromagnetic", "kind_of_order_is_decided_in_this_method": false}, "notes_on_the_results": {"notes": ["Part of Ce 5d lies far down, among the s bands, which pull its lower mark down to −12.5 eV, and can pull its centre too, which comes out at −4.80 eV, so neither is given as a value.", "Part of Th 6d lies far down, among the s bands, which pull its lower mark down to −13.2 eV, and can pull its centre too, which comes out at −5.16 eV, so neither is given as a value.", "Within 1.5 eV of the Fermi level the density of states, per eV and atom and averaged over about 0.1 eV, is highest (3.76) at +1.25 eV. Unaveraged, it is under 0.002, as in a gap or a very light band, from about −3.23 to −0.83 eV.", "These states are calculated without spin–orbit coupling, which would split Ce 4f, Rb 4p, Th 5f and Th 6d.", "The remaining notes are on the crystal's structure and ground state.", "The magnetic order is undecided, since the lowest states are too close to rank with confidence."]}, "run_times": {"this_property": ["Our DFT code, r²SCAN+rVV10 single point with density of states (16 atoms, 135 k-points, 720-point k-mesh for the density of states, spin-polarised): 6.0 min on 16 vCPUs (Intel Xeon)."]}}